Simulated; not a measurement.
{"title": "InCH₃(g) → InCH₃*, on Si(111)-2×2 with adatoms", "sort": "adsorption of a growth species", "process": "epitaxy on Si from the vapour, or its doping, pretreatment or contamination", "equation": "InCH₃(g) → InCH₃*", "surface": "Si(111)-2×2 with adatoms: one adatom over a second-layer atom (the T4 site) and one rest atom in each 2×2 unit, as a model of the clean face's larger reconstruction. It is clean. In the equation, * marks a group on the surface.", "molecules": ["monomethylindium"], "series": [{"series": "adsorption of a growth species, as the reaction changes (crystal: Si; face: (111)-2×2 with adatoms; cover: none)", "what_changes": "the reaction", "here": "InCH₃(g) → InCH₃*"}, {"series": "adsorption of a growth species, as the face changes (reaction: InCH₃(g) → InCH₃*; crystal: Si; cover: none)", "what_changes": "the face", "here": "(111)-2×2 with adatoms"}], "method": {"slab": "The slab has 8 atomic layers, and was built at the bulk's r²SCAN+rVV10 lattice constants. Its lowest two layers are held, as is the underside's ending of H. The top's reconstruction and cover were chosen, and weren't tested against others. For this record DFT relaxed all but the 36 held atoms of the slab's 111 (Si₉₉H₁₂), in a periodic cell of 13.31 by 13.31 Å at 60° (1.54 nm²) that is 30 Å high.", "dft": "Plane-wave PAW DFT in our DFT code, with a cutoff of 510 eV (around which the plane waves fade out), a 2×2 mesh of k-points shifted from Γ by 0.5 and 0.5 of a step, Gaussian smearing of 0.02 eV and a dipole correction. Each gas is one molecule in a box, at the same cutoff. Structures were converged on r²SCAN+rVV10's own forces, to 0.03 eV/Å unless a doubt says otherwise, by our optimiser, in which a learned potential only chooses the next point. Each energy is then a single point with a search for lower electronic states, magnetic ones included. The values in HSE06-D3(BJ), rev-vdW-DF2 and RPBE are such single points on r²SCAN+rVV10's structures, and not those methods' own minima or saddles. RPBE has no dispersion term, so can put a state that dispersion binds, as it does a large adsorbed molecule, far too high. The values on a finer k-mesh are single points on the same structures. VASP 6.6.1 repeated r²SCAN+rVV10's single points, with its own PAW datasets and a cutoff of 600 eV.", "search": "Where a state's sites or forms were searched, that was done with the potential PET-MAD (PET-MAD-S 1.6, learned from r²SCAN without spin), with D3(BJ) added. DFT relaxed the lowest few, and its lowest is given, passing over any that were seen to have split or swapped atoms. A lower form may exist."}, "known_errors": ["This sort of step hasn't been checked against measurements. Where 17 of our saddles' energies from the gas were set against experiments, mostly for small molecules on silicon and metals, r²SCAN+rVV10 was off by 0.38 eV on average (70% of their mean size), and too low in 16. On the same structures the error was 0.30 eV (55%) in rev-vdW-DF2, 0.28 eV (51%) in RPBE.", "On our structures, mostly of non-metals, VASP's single points repeated 133 of r²SCAN+rVV10's barriers to 0.008 eV on average (1% of their mean size), and 159 reaction energies to 0.012 eV (1%). A finer k-mesh moved such values by under 0.01 eV on average (under 1%), and by 0.17 eV at most.", "Energies are electronic ones, extrapolated to no smearing, with no zero-point, thermal or entropy terms and no spin–orbit coupling. They hold for this slab and coverage, and the slab's size wasn't varied for this case."], "doubts": ["Some of these results are doubtful; see the notes after them."], "values": [{"quantity": "adsorption energy", "definition": "The energy with the molecule in the lowest place that was found, less that of the surface and the molecule apart, so it's negative where it binds. No path from the gas was calculated.", "eV": {"r²SCAN+rVV10": -2.03, "HSE06-D3(BJ)": -2.18, "rev-vdW-DF2": -1.68, "RPBE": -1.21, "r²SCAN+rVV10 on a finer k-mesh": -2.04, "r²SCAN+rVV10 in VASP": -2.04}, "agreement": "The slab's 3 methods with dispersion agree on the sign, and span 0.50 eV, or 25% of r²SCAN+rVV10's value. RPBE, without dispersion, has the same sign as r²SCAN+rVV10."}], "notes": ["HSE06-D3(BJ)'s values are less sure, since the program warned of the state “InCH₃ on the surface” (dispersion reference change)."], "states": {"about": "All of these are r²SCAN+rVV10's, unless a key names another method. An atom's number is its place in the cell, and a bonded neighbour is any atom within about 1.3 times the sum of the covalent radii, which at a saddle can be a mere contact. Bader's charges are left out where their basins were doubtful, and on a slab with covalent bonds between like atoms, where their signs can mislead. Löwdin's are on another scale, and are too positive by the electrons that their orbitals miss, as their mean shows. A slab's gap and edges are those of the whole thin slab at its k-points, surface states and underside included, so they aren't the material's own. Those points omit Γ, so they can overstate even the slab's gap, and serve only to compare states. Where a molecule has no bound empty level, its LUMO is a state of its box. The dipole is the whole cell's, and is positive where its positive end is on top.", "each": [{"state": "the surface", "formula": "Si₉₉H₁₂", "forms_relaxed_by_dft": 1, "loewdin_charges_e": {"mean of all atoms": 0.04}, "gap_eV": {"r²SCAN+rVV10": 0.79, "HSE06-D3(BJ)": 1.11}, "band_edges_from_the_vacuum_eV": {"r²SCAN+rVV10": {"highest_filled": -5.12, "lowest_empty": -4.32}, "HSE06-D3(BJ)": {"highest_filled": -5.24, "lowest_empty": -4.13}}, "dipole_e_Å": -0.23}, {"state": "InCH₃ in the gas", "formula": "InCH₃", "bonded_neighbours_Å": {"In1": "C2 2.23", "C2": "H4 1.09, H5 1.09, H3 1.09, In1 2.23"}, "loewdin_charges_e": {"In1": 0.42, "C2": -0.84, "mean of all atoms": 0.03}, "homo_lumo_gap_eV": {"r²SCAN+rVV10": 2.76, "HSE06-D3(BJ)": 3.22}}, {"state": "InCH₃ on the surface", "formula": "InSi₉₉CH₁₅", "forms_relaxed_by_dft": 6, "bonded_neighbours_Å": {"In112": "C113 2.15, Si5 2.59, Si111 2.74, Si8 3.13", "C113": "H116 1.09, H115 1.09, H114 1.09, In112 2.15"}, "loewdin_charges_e": {"In112": 0.44, "C113": -0.75, "mean of all atoms": 0.04}, "gap_eV": {"r²SCAN+rVV10": 0.66, "HSE06-D3(BJ)": 0.97}, "band_edges_from_the_vacuum_eV": {"r²SCAN+rVV10": {"highest_filled": -4.77, "lowest_empty": -4.11}, "HSE06-D3(BJ)": {"highest_filled": -4.9, "lowest_empty": -3.93}}, "dipole_e_Å": 0.01, "positions_Å": "Si5 15.40 3.65 17.58; Si8 12.41 5.66 18.05; Si111 16.82 6.42 19.14; In112 14.79 4.72 19.85; C113 14.19 4.45 21.91; H114 15.03 4.05 22.47; H115 13.89 5.41 22.32; H116 13.36 3.75 21.94"}]}, "notes_on_the_results": {"doubts": ["As DFT relaxed the state “InCH₃ on the surface”, Si5–Si111 parted."]}, "run_times": ["relaxations with the learned potential PET-MAD and D3(BJ) (116 atoms): 221 s on 8 vCPUs (AMD EPYC).", "r²SCAN+rVV10 relaxation in our DFT code, with the learned potential PET-MAD choosing the steps, 9 runs (111 to 116 atoms): 128 to 678 s each on 16 vCPUs (AMD EPYC, Intel Xeon).", "r²SCAN+rVV10 single point in our DFT code, with a search for lower electronic states, 11 runs (111 to 116 atoms): 158 to 1,649 s each on 16 vCPUs (AMD EPYC, AMD EPYC 9755, Intel Xeon).", "rev-vdW-DF2 single point in our DFT code, with a search for lower electronic states, 2 runs (111 to 116 atoms): 113 to 172 s each on 16 vCPUs (AMD EPYC).", "RPBE single point in our DFT code, with a search for lower electronic states, 2 runs (111 to 116 atoms): 112 to 324 s each on 16 vCPUs (Intel Xeon).", "HSE06-D3(BJ) single point in our DFT code, with a search for lower electronic states, 2 runs (111 to 116 atoms): 598 to 881 s each on 16 vCPUs (AMD EPYC, Intel Xeon).", "r²SCAN+rVV10 relaxation of a molecule in our DFT code, with the learned potential PET-MAD choosing the steps (5 atoms): 15 s on 8 vCPUs (AMD EPYC).", "r²SCAN+rVV10 single point of a molecule in our DFT code, with a search for lower electronic states, 2 runs (5 atoms): 22 to 29 s each on 8 vCPUs (AMD EPYC).", "rev-vdW-DF2 single point of a molecule in our DFT code, with a search for lower electronic states (5 atoms): 11 s on 8 vCPUs (AMD EPYC).", "RPBE single point of a molecule in our DFT code, with a search for lower electronic states (5 atoms): 6 s on 8 vCPUs (AMD EPYC).", "HSE06-D3(BJ) single point of a molecule in our DFT code, with a search for lower electronic states (5 atoms): 13 s on 8 vCPUs (AMD EPYC).", "ωB97M-V single point of a molecule in our DFT code, with a search for lower electronic states (5 atoms): 35 s on 8 vCPUs (AMD EPYC)."]}